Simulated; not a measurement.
{"formula": "Ta2PdSe6", "space_group": "C2/m", "property": "orbital make-up of the electronic states", "method": {"name": "r²SCAN+rVV10, with Löwdin's projections of the states", "program": "our DFT code", "known_error": "In our tests on 61 crystals, our DFT code and VASP agreed within 0.05 eV on a centre and 1 point on a share nine times in ten, but another choice of orbitals often changes a share by 10 to 60% of itself, and typically moves a centre by 0.1 eV, or by 0.3 for an early metal's d and 0.7 for a metal's p."}, "notes": ["Our DFT code projects the states on free atoms' orbitals, made orthogonal by Löwdin's method, and our own script averages over energy, so counts and shares are approximate.", "A shell's centre is the mean energy of the middle 80% of its filled states, over all its element's atoms, and its marks are the means around their 10% and 90% points. Its count includes its share of the bonds, so a formally empty shell has one too.", "Energies are from the Fermi level, and states are counted down to −12 eV, or −17 for Ta 5d and Se 4p. A shell may have gaps between its marks, so its centre is a mean and needn't be a level. Weight in a distant band can pull a mark far out, and the centre too.", "Densities of states are of both spins, and are converged to about 5%, except beside narrow peaks and in dips. Those at the Fermi level are averaged over about 0.1 eV, so beside a steep edge they take in its tail.", "The rest of the states lies in shells that aren't named, such as most elements' outer s, or in no orbital, as between the atoms. Most metals' empty p shells aren't projected on, so their neighbours' counts and shares take in part of that weight.", "These states are calculated without spin–orbit coupling, which would split Se 4p and Ta 5d."], "values": {"filled_shells": {"Pd 4d": {"electrons_per_atom": 9.0, "centre_eV": -3.32, "lower_mark_eV": -5.3, "upper_mark_eV": -1.6}, "Ta 5d": {"electrons_per_atom": 3.7, "centre_eV": null, "lower_mark_eV": null, "upper_mark_eV": -1.3}, "Se 4p": {"electrons_per_atom": 4.3, "centre_eV": -3.37, "lower_mark_eV": -5.7, "upper_mark_eV": -1.2}}, "states_at_the_fermi_level_per_eV_per_atom": 0.14, "mean_states_per_eV_per_atom_in_ranges_from_the_fermi_level": {"−1.5 to 0 eV": 0.41, "−0.3 to 0 eV": 0.084, "0 to 0.3 eV": 0.16, "0 to 1.5 eV": 0.35}, "shares_at_the_fermi_level_percent": {"Ta 5d": 64, "Se 4p": 21, "Pd 4d": 4, "the rest": 11}, "states_at_the_fermi_level_per_eV_per_atom_of_its_element": {"Pd 4d": 0.049, "Ta 5d": 0.41, "Se 4p": 0.045}}, "structure": {"cell": {"a": 12.609, "b": 3.386, "c": 10.505, "beta": 116.43}, "sites": [["Pd", "2a", 0, 0, 0], ["Ta", "4i", 0.3194, 0, 0.7091], ["Se", "4i", 0.0083, 0, 0.2387], ["Se", "4i", 0.217, 0, 0.1264], ["Se", "4i", 0.3401, 0, 0.4602]], "relaxed_in": "r²SCAN+rVV10", "starting_structure": "a calculated one from the Materials Project"}, "ground_state": {"method": "r²SCAN+rVV10", "program": "our DFT code", "energy_above_hull_meV_per_atom": 0, "magnetic_order": "none"}, "notes_on_the_results": {"notes": ["Part of Ta 5d lies far down, among the s bands, which pull its lower mark down to −9.7 eV, and can pull its centre too, which comes out at −3.53 eV, so neither is given as a value.", "Within 1.5 eV of the Fermi level the density of states, per eV and atom and averaged over about 0.1 eV, is highest (1.11) at the lower end of that range. Within 1.5 eV of the Fermi level it is lowest (0.075) at −0.20 eV."]}, "run_times": {"this_property": ["Our DFT code, r²SCAN+rVV10 single point with density of states (9 atoms, 11×11×11 k-mesh, 21×21×21 k-mesh for the density of states): 2.2 min on 16 vCPUs (AMD EPYC)."]}}